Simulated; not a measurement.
{"formula": "KLiI2Br6", "space_group": "P1", "property": "plasma frequency and Fermi velocity", "method": {"name": "r²SCAN+rVV10", "program": "The DFT code and BoltzTraP2 26.3.1", "known_error": "In our tests on 28 metals, its plasma frequencies missed the measured ones by 13% in the median and were mostly too high, most of all in the magnets Fe and FeSn, at 1.7 and 2.6 times the measured."}, "notes": ["BoltzTraP2 interpolated the bands from 902 irreducible k-points. The sums over the Fermi surface are at 300 K, without spin–orbit coupling. The plasma frequency is Drude's, unscreened. All electrons are taken to have one mean free path λ, which isn't calculated. Correlations that make electrons heavier are left out."], "caution": "Some of these results are doubtful; see the notes after them.", "structure": {"cell": {"a": 6.062, "b": 7.977, "c": 8.194, "alpha": 67.47, "beta": 80.54, "gamma": 67.26}, "sites": [["K", "1a", 0, 0, 0], ["Li", "1a", 0.5711, 0.4496, 0.4647], ["I", "1a", 0.3402, 0.2148, 0.2614], ["I", "1a", 0.6559, 0.7925, 0.7207], ["Br", "1a", 0.1611, 0.7848, 0.7136], ["Br", "1a", 0.1829, 0.562, 0.2991], ["Br", "1a", 0.5236, 0.8627, 0.2282], ["Br", "1a", 0.4779, 0.1463, 0.7468], ["Br", "1a", 0.818, 0.4372, 0.7002], ["Br", "1a", 0.8274, 0.2362, 0.2745]], "relaxed_in": "r²SCAN+rVV10", "starting_structure": "a calculated one from the Alexandria database"}, "values": {"plasma_frequency_eV": 3.26, "rms_fermi_velocity_1e5_m_per_s": 11.7, "resistivity_times_mean_free_path_1e-16_ohm_m2": 53.9, "lowest_plasma_frequency_eV": 0.03, "highest_plasma_frequency_eV": 5.65, "resistivity_times_mean_free_path_along_best_axis_1e-16_ohm_m2": 18.0, "resistivity_times_mean_free_path_along_worst_axis_1e-16_ohm_m2": null}, "ground_state": {"method": "r²SCAN+rVV10", "program": "dft", "energy_above_hull_meV_per_atom": 74, "magnetic_order": "none"}, "notes_on_the_results": {"notes": ["The plasma frequency is 5.65 eV along a, 0.16 at 21° from the normal to the ac plane and 0.03 normal to the ab plane, with a root mean square of 3.26. On their own k-mesh, these sums have 0.10 states per eV and atom at the Fermi level.", "The resistivity times λ is 18.0 × 10⁻¹⁶ Ω m² along a, 22000 at 21° from the normal to the ac plane and over 100000 normal to the ab plane, with a harmonic mean of 53.9. A product of over 999 isn't given as a value, since it is only rough, and the k-mesh's noise can make it far too low.", "A plasma frequency under 0.2 eV may be mostly the k-mesh's noise.", "Its free electrons move almost only along one direction. Such a metal often opens a gap by a Peierls distortion, which needs a larger cell or less symmetry than the relaxation allows.", "The remaining notes are on the crystal's structure and ground state.", "The crystal's relaxation moved far from the starting structure.", "In our runs, under 1% of the halogen-rich crystals that began from a measured structure were metals without moments. So the real crystal may distort, split its valences or take moments, and have a gap, though HSE06 seldom opened one in such a metal's own structure."]}, "run_times": {"this_property": ["r²SCAN+rVV10 single point with band energies, 5 runs (10 atoms, 144 k-points): from 24 s (bands at 122 k-points) to 64 s (bands at 320 k-points) on 16 vCPUs (Intel Xeon), summing to 4.1 min.", "BoltzTraP2, band interpolation and Boltzmann transport, 3 runs (10 atoms, 2 bands): from 2 s (122 irreducible k-points) to 3 s (902 irreducible k-points) on 4 vCPUs (AMD EPYC), summing to 7 s.", "Together these used 67 vCPU-minutes."]}}